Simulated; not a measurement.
{"formula": "ScSbTe3", "space_group": "Pnma", "property": "point defect", "of": {"defect": "interstitial H"}, "method": {"name": "DD-RSH-CAM supercell at one k-point, with the atoms held where r²SCAN+rVV10 left them after a search in PBEsol, and corrected for its size", "program": "VASP 6.6.1, with our DFT code for the band gap and the permittivities, and pydefect 0.10.1 for the correction", "known_error": "Hydrogen's levels were 0.13 eV from measured ones on average in eight semiconductors."}, "notes": ["Charges from +1 to −1 were calculated, in a supercell of 60 atoms whose images lie 10.5 Å apart. There, at one mean-value k-point, away from Γ, VASP relaxed eleven defect structures with PBEsol, and then, with r²SCAN+rVV10, the best at each charge that the defect held. A relaxation stops, often at its first step in the second functional, once it is predicted to gain under 4 meV more in the first or 8 meV in the second, and that gain is counted. One that runs out of steps may have up to 50 meV left. The size correction (after Kumagai and Oba) uses a static permittivity of 19 to 35 by axis.", "Only its likeliest places were calculated, so a lower one may have been missed. Only the nearest neighbours are listed, so longer bonds may be left out.", "The remaining notes are on the crystal's structure and ground state.", "Without spin–orbit coupling, a narrow gap in r²SCAN+rVV10 of a compound of Sb, Te, Hg or Tl can be too wide as well as too narrow.", "With spin–orbit coupling a gap in r²SCAN+rVV10 is usually too narrow, so it needn't be nearer the real one than the gap without."], "caution": "The crystal's structure or ground state is in some doubt; see the notes after the results.", "values": {"host_band_gap_eV": 1.17, "stable_charges": [1, -1], "transition_levels": [{"charges": "+1/-1", "above_valence_band_eV": 0.64, "below_conduction_band_eV": 0.53}]}, "structure": {"cell": {"a": 10.54, "b": 4.187, "c": 14.708}, "sites": [["Sc", "4c", 0.1518, 0.25, 0.0357], ["Sb", "4c", 0.047, 0.25, 0.6447], ["Te", "4c", 0.1666, 0.25, 0.4688], ["Te", "4c", 0.2885, 0.25, 0.2102], ["Te", "4c", 0.4944, 0.25, 0.6212]], "relaxed_in": "r²SCAN+rVV10", "starting_structure": "a calculated one from the Alexandria database"}, "ground_state": {"method": "r²SCAN+rVV10", "program": "our DFT code", "energy_above_hull_meV_per_atom": 21, "magnetic_order": "none"}, "notes_on_the_results": {"notes": ["VASP then ran DD-RSH-CAM on three of the defect's structures and on the perfect cell, with the atoms held. Those are the states that were stable in r²SCAN or might become so, and the hybrid hasn't tested any other charge. The valence-band top is the perfect cell's highest level, moved by r²SCAN's step from its k-point to the true top, and the gap of 1.2 eV is DD-RSH-CAM's by our DFT code. These values leave out spin–orbit coupling, which narrows the ground state's gap by 0.16 eV. DD-RSH-CAM's share of exact exchange falls from 100% at short range to 8% at long range, which is the inverse of the crystal's electronic permittivity, and is half way between at 0.4 Å.", "As the Fermi level rises through the gap, the defect's charge goes from +1 to −1. (+1/−1) lies 0.64 eV above the valence-band top and 0.53 eV below the conduction-band bottom. It takes more than one electron at once (negative U), and there the charge 0 lies 0.19 eV higher.", "Counting from the valence-band top, the study from r²SCAN+rVV10's energies, in HSE06's gap of 1.2 eV, has (+1/−1) at 0.56 eV. That puts (+1/−1) 0.59 eV below HSE06's conduction-band bottom.", "At a charge of +1, it has 1 Te at 1.73 Å, and one Sb atom has moved 0.8 Å away from it. At a charge of −1, it has 1 Sb at 1.79 Å.", "The remaining notes are on the crystal's structure and ground state.", "The ground state's band edges weren't searched for again with spin–orbit coupling, so its gap with that may be too wide."]}, "run_times": {"this_property": ["Our DFT code, r²SCAN DFPT permittivity and Born charges with their ground state (20 atoms, 48 k-points, 180-point k-mesh for the density and further k-points of its own for the field's response): 9.1 min on 16 vCPUs (AMD EPYC).", "Our DFT code, RPA@r²SCAN dielectric matrix at one q-point with its ground state (20 atoms, 2 k-points, 2,707 empty bands, 100 eV screening cutoff): 2.9 min on 16 vCPUs (AMD EPYC).", "Our DFT code, DD-RSH-CAM single point (20 atoms, 24 k-points): 6.6 min on 32 vCPUs (AMD EPYC).", "Our DFT code, DD-RSH-CAM's screened stand-in single point with band energies (20 atoms, 24 k-points, bands at 5 k-points): 9.0 min on 32 vCPUs (AMD EPYC).", "Our DFT code, r²SCAN single point, 2 runs (20 atoms): 11 s (16 k-points) and 35 s (60 k-points) on 4 vCPUs.", "Our DFT code, r²SCAN single point with band energies, 2 runs (20 atoms, 48 k-points): 9 s (bands at 12 k-points) and 27 s (bands at 75 k-points) on 16 vCPUs (AMD EPYC).", "Our DFT code, r²SCAN single point with band energies (20 atoms, 32 k-points, bands at 4 k-points): 28 s on 4 vCPUs (Intel Xeon 6975P-C).", "Our DFT code, HSE06 single point with band energies (20 atoms, 24 k-points, bands at 5 k-points): 6.2 min on 32 vCPUs (AMD EPYC).", "Our DFT code, r²SCAN DFPT Γ-point phonons, permittivity and Born charges with their ground state (20 atoms, 48 k-points, 180-point k-mesh for the density and further k-points of its own for the field's response): 19 s on one H100 GPU.", "Our DFT code, r²SCAN DFPT Γ-point phonons with their ground state (20 atoms, 144 k-points): 6.0 min on 16 vCPUs (AMD EPYC).", "pydefect, finite-size charge corrections, 13 runs: 2 to 4 s each on 4 vCPUs, summing to 35 s.", "Its runs, timed or not, include those on the perfect crystal, and the semilocal search for the defect's structures."]}}